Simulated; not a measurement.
{"formula": "ZnSi23", "space_group": "Pm-3n", "property": "effective masses", "method": {"name": "r²SCAN without spin–orbit coupling or phonons, as the bare bands' conductivity masses, averaged over each edge's carriers at 300 K", "program": "The DFT code and BoltzTraP2 26.3.1", "known_error": "In our tests against HSE06 with spin–orbit coupling, r²SCAN's mean masses were 8% off for the electrons of 12 semiconductors and 13% off for the holes of nine, which were mostly too light."}, "notes": ["The distance to the next band is the least at one k-point, among the states within 0.1 eV of the edge.", "Spin–orbit coupling splits a degenerate valence top, and in our tests on nine cubic crystals made the holes' density-of-states mass 1.8 times lighter.", "Coordinates of k are in the reciprocal axes of the conventional cell."], "structure": {"cell": {"a": 10.199}, "sites": [["Zn", "2a", 0, 0, 0], ["Si", "6c", 0.25, 0, 0.5], ["Si", "16i", 0.1834, 0.1834, 0.1834], ["Si", "24k", 0, 0.3078, 0.1172]], "relaxed_in": "r²SCAN", "starting_structure": "a calculated one from the Alexandria database"}, "values": {"electron_mass_mₑ": 0.84, "electron_density_of_states_mass_mₑ": 2.1, "effective_density_of_conduction_states_at_300_K_per_cm3": 7.6e+19, "conduction_bottom_at": "near k = (0.15, 0, 0)", "distance_to_the_next_conduction_band_eV": 0.0, "hole_mass_mₑ": 0.62, "hole_density_of_states_mass_mₑ": 1.2, "effective_density_of_valence_states_at_300_K_per_cm3": 3.4e+19, "valence_top_at": "R", "distance_to_the_next_valence_band_eV": 0.0}, "ground_state": {"method": "r²SCAN", "program": "dft", "energy_above_hull_meV_per_atom": 124, "magnetic_order": "none"}, "notes_on_the_results": {"notes": ["Two bands meet at the valence top, to within 5 meV.", "The remaining notes are on the crystal's structure and ground state.", "At its size, the gap in r²SCAN is typically 20 to 40% too narrow, by our tests, and can be under half the real one."]}, "run_times": {"this_property": ["r²SCAN single point with band energies, 7 runs (48 atoms, 3×3×3 k-mesh): from 6 s (bands at 1 k-point) to 2.1 min (bands at 320 k-points) on 16 vCPUs (AMD EPYC), summing to 6.0 min.", "BoltzTraP2, band interpolation and Boltzmann transport (48 atoms, 7 bands, 306 irreducible k-points): 3 s on 4 vCPUs (Intel Xeon).", "Together these used 96 vCPU-minutes."]}}